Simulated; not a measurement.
{"formula": "Cs2Te2", "space_group": "Pbam", "property": "point defect", "of": {"defect": "Br on Te's site"}, "method": {"name": "HSE06 supercell at one k-point, with the atoms held where r²SCAN+rVV10 left them after a search in PBEsol, and corrected for its size", "program": "VASP 6.6.1, with our DFT code for the band gap and the permittivities, and pydefect 0.10.1 for the correction", "known_error": "Twenty donors' levels were 0.13 eV from measured ones on average, but the eight deeper than 0.1 eV were 0.3 off and the worst 1.2."}, "notes": ["Charges from +1 to −1 were calculated, in a supercell of 48 atoms whose images lie 12.1 Å apart. There, at one mean-value k-point, away from Γ, VASP relaxed ten defect structures with PBEsol, and then, with r²SCAN+rVV10, the best at each charge that the defect held. A relaxation stops, often at its first step in the second functional, once it is predicted to gain under 4 meV more in the first or 8 meV in the second, and that gain is counted. One that runs out of steps may have up to 50 meV left. The size correction (after Kumagai and Oba) uses a static permittivity of 6.8 to 9.4 by axis.", "Only the nearest neighbours are listed, so longer bonds may be left out.", "The remaining notes are on the crystal's structure and ground state.", "The gap in r²SCAN+rVV10 is typically 20 to 30% too narrow, by our tests."], "caution": "Some of these results are doubtful; see the notes after them.", "structure": {"cell": {"a": 6.075, "b": 11.538, "c": 4.993}, "sites": [["Cs", "4g", 0.1645, 0.1379, 0], ["Te", "4h", 0.1374, 0.4024, 0.5]], "relaxed_in": "r²SCAN+rVV10", "starting_structure": "a calculated one from the Materials Project"}, "values": {"host_band_gap_eV": 1.83, "stable_charges": [1, 0, -1], "transition_levels": [{"charges": "+1/0", "above_valence_band_eV": 0.67, "below_conduction_band_eV": 1.16}, {"charges": "0/-1", "above_valence_band_eV": 0.81, "below_conduction_band_eV": 1.02}]}, "ground_state": {"method": "r²SCAN+rVV10", "program": "our DFT code", "energy_above_hull_meV_per_atom": 0, "magnetic_order": "none"}, "notes_on_the_results": {"notes": ["VASP then ran HSE06 on three of the defect's structures and on the perfect cell, with the atoms held. Those are the states that were stable in r²SCAN or might become so, and the hybrid hasn't tested any other charge. The valence-band top is the perfect cell's highest level, moved by r²SCAN's step from its k-point to the true top, and the gap of 1.8 eV is HSE06's by our DFT code. These values leave out spin–orbit coupling, which narrows the ground state's gap by 0.06 eV.", "As the Fermi level rises through the gap, the defect's charge goes from +1 to 0, then −1. (+1/0) lies 0.67 eV above the valence-band top and 1.16 eV below the conduction-band bottom. (0/−1) lies 0.81 eV above the valence-band top and 1.02 eV below the conduction-band bottom.", "Counting from the valence-band top, the study from r²SCAN+rVV10's energies, in the same gap, has (+1/0) at 0.50 eV; (0/−1) at 0.81 eV.", "At a charge of +1, it has 8 Cs at 3.72 to 3.91 Å and 1 Te at 4.15 Å, where Te had 1 Te at 2.80 Å and 8 Cs at 3.83 to 4.09 Å, and one Te atom has moved 1.1 Å away from the defect's site. At a charge of 0, with one unpaired electron and 90% of the atoms' spin on two Te, it has 8 Cs at 3.69 to 3.82 Å and 2 Te at 4.07 to 4.39 Å, where Te had 1 Te at 2.80 Å and 4 Cs at 3.83 to 3.88 Å, and lies 0.5 Å off the site, and one Te atom has moved 0.8 Å away from the defect's site. At a charge of −1, it has 8 Cs at 3.57 to 3.87 Å and 2 Te at 3.90 to 4.11 Å, where Te had 1 Te at 2.80 Å and 4 Cs at 3.83 to 3.88 Å, and lies 0.7 Å off the site.", "The charge 0 is stable by only 0.07 eV, which is within this method's error, so it may not be stable at all.", "The remaining notes are on the crystal's structure and ground state.", "Only estimates put some other structures of this formula higher, so one may still be lower. They rest on stored DFT results in our DFT code's r²SCAN and VASP's r²SCAN, shifted by a fit to the scale of our DFT code's r²SCAN+rVV10. Only the shift depends on structures that a learned potential relaxed."]}, "run_times": {"this_property": ["Our DFT code, r²SCAN single point, 2 runs (8 atoms): 5 s (24 k-points) and 7 s (120 k-points) on 4 vCPUs (AMD EPYC 9R45).", "Our DFT code, r²SCAN single point with band energies, 4 runs (8 atoms): from 5 s (24 k-points, bands at 17 k-points) to 22 s (24 k-points, bands at 71 k-points) on 4 vCPUs, summing to 65 s.", "Our DFT code, HSE06 single point with band energies (8 atoms, 64 k-points, bands at 3 k-points): 1.8 min on 32 vCPUs (AMD EPYC).", "Our DFT code, r²SCAN DFPT Γ-point phonons, permittivity and Born charges with their ground state (8 atoms, 64 k-points, further k-points of its own for the field's response): 3.8 min on 4 vCPUs (Intel Xeon 6975P-C).", "pydefect, finite-size charge corrections, 11 runs: 2 to 3 s each on 4 vCPUs, summing to 25 s.", "Its runs, timed or not, include those on the perfect crystal, and the semilocal search for the defect's structures."]}}